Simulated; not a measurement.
{"reaction": "[Zn(H₂O)₆]²⁺ + S₂O₃²⁻ ⇌ [Zn(S₂O₃)(H₂O)₅] + H₂O", "what": "Binding of S₂O₃²⁻, to give Zn(II) with 1 × thiosulfate, at a net charge of 0", "ligand": {"name": "thiosulfate", "as_a_neutral_molecule": "H₂S₂O₃", "SMILES_without_its_movable_protons,_and_with_its_donors_numbered": "[S-:1]S([O-:2])(=[O:3])=[O:4]"}, "about": "An equilibrium in water at 25 °C and infinite dilution, of the sort that decides what wet etches, cleans and polishes dissolve and keep in solution. A complex here has one central atom, and is given in its lowest form found, with whatever number of bound waters that has. Ions and ligands are crossed to fill series, so many of these species would really precipitate, polymerise or react further, or form too slowly to be seen, and none of that is considered.", "series": ["Binding of S₂O₃²⁻, to give M(II) with 1 × thiosulfate, at a net charge of 0", "Binding of L, with a charge of −2, to give Zn(II) with 1 × L, at a net charge of 0", "Binding of S₂O₃²⁻, to give Zn(II) with n × thiosulfate, at a net charge of +2 − 2n"], "method": {"solvent": "There are two models of the water, both inside a continuum. The fuller one gives each solute 12 explicit outer waters, beyond any that are bound to its centre. The other has no outer waters. The continuum has no hydrogen bonds, and hydrates small or highly charged ions too weakly, so without outer waters a reaction that neutralises charge is often too favourable by many powers of ten.", "structures": "The learned potential OrbMol-v2, with a cheap continuum and corrections from DFT, searched the number of bound waters, the donors, the protons' places, the shape and the conformation. The lowest forms were then relaxed in B3LYP-D4 by PySCF, in C-PCM water with SMD's radii, with def2-SVP on H to F, def2-TZVP on heavier atoms (less the main groups' f functions), and diffuse functions on N, chalcogens and halogens. They were ranked by their free energy in ωB97M-V, the main method, less 8 kJ/mol for each bound water, which is our estimate of its gain from outer waters. The lowest was given outer waters, as were any close second and any likely form with one or two more bound waters, which may last only among outer ones. The lowest of those was then taken, by that method and the potential's vibrations, or by DFT's own where those were in doubt. It's used in every method. The model with no outer waters uses the form from which that cluster was begun, which needn't be its own lowest. Except under its clusters, a species is described below as it is with no outer waters.", "outer_waters": "The learned potential searched about 250 arrangements of the outer waters on that form, and B3LYP-D4 relaxed the whole of the likeliest cluster in which the solute keeps its protons and ligands. Its vibrations are from one-sided differences of DFT's forces, less the potential's estimate of their anharmonic error. A solute X has the chemical potential of X(H₂O)₁₂, less that of (H₂O)₁₂ at a twelfth of the liquid's concentration. One minimum so stands for the liquid's many arrangements. Bound waters may come off as it relaxes, which leaves more than 12 outer ones, and those further ones are subtracted at water's own chemical potential. The solute's conformation isn't searched again among the waters, so it may keep an inner hydrogen bond that they would really open. A free ligand, or an ion with only water's ligands, usually has the mean of two or three independent searches. Any CCSD(T) value with outer waters is ωB97M-V's, plus what CCSD(T) changes in the reaction without them, in which each proton is for this counted as H₃O⁺ less H₂O. There is none if a species has another form among the waters.", "free_energies": "All methods share the terms for nuclear motion: a rigid rotor with B3LYP-D4's unscaled harmonic vibrations, from differences of its forces, with Grimme's free-rotor entropy for modes under about 100 cm⁻¹. Small imaginary wavenumbers, which waters' nearly free turns often give, count as real. The terms include the spin's multiplicity and the symmetry number, which for a complex and its clusters is that of its donors on the nearest ideal polyhedron, halved if it's chiral and its ligand isn't. A linear complex has the whole molecule's, if that is larger. Other forms, conformers and orbital degeneracy aren't counted. Solutes are at 1 mol/L, and water is the pure liquid.", "energies": "Final energies are single points by PySCF, in the def2-TZVPD basis with density fitting, in SMD's continuum of water at 25 °C, with SMD18's radii for Br and I and at least 2 Å for each metal. Elements past Kr have def2's scalar-relativistic core potentials, and there is no other relativity, no spin–orbit coupling and no counterpoise correction. The second continuum is C-PCM, with 1.2 times the van der Waals radii (1.32 Å for H, and at least 2.4 Å for metals) and no surface tensions. The values in a vacuum are on the same structures. There most ions with two or more negative charges don't bind their last electrons, which only the basis holds in. CCSD(T) is a composite estimate of its basis limit in a vacuum, with ωB97M-V's solvation energy added: Hartree–Fock in quadruple zeta, MP2's correlation extrapolated from triple and quadruple zeta (both by PySCF), and Psi4's DLPNO-CCSD(T) less its local MP2 in triple zeta, with its normal cut-offs, but for a tight one on pairs and looser ones on triples. The bases are jun-cc-pV(n+d)Z for H, B to F and Al to Cl, cc-pwCVnZ for the d block, and aug-cc-pwCVnZ less its highest diffuse shell for the heavier p block, with core potentials from Cu on. The d block's outer cores and the heavier p block's d shells are correlated, and other cores are frozen. On 14 small reactions of ours, the local approximation was 0.014 eV (0.6% of their mean size) from canonical CCSD(T) on average, and at most 0.04 eV (3%), and bound every complex a little too weakly.", "water": "With outer waters, a water molecule's chemical potential is the step from (H₂O)₁₂ to (H₂O)₁₃, by the means of about 16 searches of each. Without them, it's that of one molecule in the continuum, at 55.34 mol/L.", "properties": "Charges, spins and Wiberg's bond orders are of ωB97M-V's orbitals in SMD, in intrinsic atomic orbitals that are built on the free atoms' Hartree–Fock orbitals. The frontier levels are that calculation's too, where the lowest empty one is often a diffuse state, and the dipole is about the centre of mass.", "tests": "Of 464 species that were searched again with twice the starts, 13 came out over 14 kJ/mol lower with outer waters, which is 2.5 powers of ten in a constant, and 13 as much higher. The largest fall was 25 kJ/mol. Of 925 searches of outer waters on ions that had several, 1 ended over 25 kJ/mol above their middle one, or the lower of two. Such a stray is left out, but wouldn't be noticed in a complex with a ligand, which nearly always has only one. In 189 reactions with no outer waters, ωB97M-V/def2-QZVPPD was 2.9 kJ/mol from the main method on average (4.2% of their free energies' mean size). In 189 reactions with no outer waters, ωB97M-V by Psi4 was 0.9 kJ/mol from the main method on average (1.3% of their free energies' mean size).", "runs": "The runs below include those on rival forms, whose warnings needn't apply to the forms that are used."}, "results": [{"model": "with 12 outer waters", "equation": "[Zn(H₂O)₆]²⁺ + S₂O₃²⁻ ⇌ [Zn(S₂O₃)(H₂O)₅] + H₂O", "known_error": "Against 553 binding constants that were measured, or follow from measured constants, ωB97M-V's values with 12 outer waters were 2.5 powers of ten off on average (50% of their mean size), with a mean error of +1.8. The other methods' average misses were: PBE0-D3(BJ) 3.3, r²SCAN-D4 2.9, CCSD(T) 2.5 (on 131). Between like-charged cases that differ only in the ion or the ligand, the 2741 changes were off by 67% of their measured mean size, and 92% of the 1754 of a power of ten or more had the right sign. Within one oxidation state, the 2708 changes were off by 67% of their measured mean size, and 92% of the 1736 of a power of ten or more had the right sign. The check of ωB97M-V, whose marks were 2 powers of ten, 50% and 85%, was missed. For the 270 with a ligand that we class, like this one, as binding by one donor, the mean error was +0.3, with a standard deviation of 1.9. For the 77 with this case's charges, the mean error was +2.1, with a standard deviation of 2.1. For the 45 with this ion, the mean error was +2.7, with a standard deviation of 2.1. For the 2 with this ligand, the mean error was +0.8.", "scatter": "Independent searches of one solute's outer waters scatter by about 6 kJ/mol, which here is a standard deviation of about 1.3 in the value.", "log₁₀ K of binding": {"ωB97M-V": 3.6, "PBE0-D3(BJ)": 5.2, "r²SCAN-D4": 4.0, "CCSD(T)": 4.2}, "agreement": "The 4 methods agree in sign, and span 1.6, or 44% of ωB97M-V's value. They share the structures and the model of the water, whose errors aren't in that spread."}, {"model": "with no outer waters", "equation": "[Zn(H₂O)₆]²⁺ + S₂O₃²⁻ ⇌ [Zn(S₂O₃)(H₂O)₅] + H₂O", "known_error": "Against 553 binding constants that were measured, or follow from measured constants, ωB97M-V's values with no outer waters were 9.3 powers of ten off on average (185% of their mean size), with a mean error of +9.3. The other methods' average misses were: PBE0-D3(BJ) 10.0, r²SCAN-D4 10.1, LC-ωPBE-D3(BJ) 10.4, CCSD(T) 9.1 (on 188). Between like-charged cases that differ only in the ion or the ligand, the 2741 changes were off by 121% of their measured mean size, and 93% of the 1754 of a power of ten or more had the right sign. Within one oxidation state, the 2708 changes were off by 120% of their measured mean size, and 93% of the 1736 of a power of ten or more had the right sign. The check of ωB97M-V, whose marks were 2 powers of ten, 50% and 85%, was missed. For the 270 with a ligand that we class, like this one, as binding by one donor, the mean error was +6.9, with a standard deviation of 5.1. For the 77 with this case's charges, the mean error was +10.2, with a standard deviation of 3.4. For the 45 with this ion, the mean error was +8.0, with a standard deviation of 5.3. For the 2 with this ligand, the mean error was +6.5.", "log₁₀ K of binding": {"ωB97M-V": 10.4, "PBE0-D3(BJ)": 12.4, "r²SCAN-D4": 12.1, "LC-ωPBE-D3(BJ)": 11.8, "CCSD(T)": 11.1}, "agreement": "The 5 methods agree in sign, and span 2.0, or 19% of ωB97M-V's value. They share the structures and the model of the water, whose errors aren't in that spread.", "in_another_continuum": {"ωB97M-V in C-PCM": 13.3}}], "free_energy's_parts_kJ_per_mol": {"ωB97M-V energy in a vacuum": -1538.6, "ωB97M-V SMD solvation": 1452.7, "B3LYP-D4 nuclear motion, with spin and symmetry": 26.6, "total with no outer waters": -59.2, "ωB97M-V change to the model with outer waters": 39.0, "total with 12 outer waters": -20.3}, "species": [{"species": "[Zn(H₂O)₆]²⁺", "spin": "singlet", "coordination_number": 6, "shape": "octahedral", "bonds_to_the_centre": [{"donor": "H₂O", "B3LYP-D4_lengths_Å": [2.12, 2.12, 2.121, 2.125, 2.128, 2.128], "ωB97M-V_bond_orders": [0.11, 0.11, 0.11, 0.11, 0.11, 0.11]}], "ωB97M-V_charges_e": {"Zn": 1.58, "H₂O, on average": 0.07}, "most_positive_proton": {"on": "O", "ωB97M-V_charge_e": 0.436, "B3LYP-D4_bond_length_Å": 0.971}, "ωB97M-V_levels_eV": {"highest filled": -12.048, "lowest empty": 0.319}, "ωB97M-V_dipole_D": 6.14, "ωB97M-V_SMD_solvation_energy_kJ_per_mol": -912.2, "CCSD_T1_diagnostic": 0.0096, "B3LYP-D4_zero_point_energy_kJ_per_mol": 382.4, "B3LYP-D4_symmetric_stretch_of_the_bonds_to_the_centre_cm⁻¹": 347, "symmetry_number": 24, "searched": {"relaxations by the learned potential": 264, "constitutions ranked by DFT": 9, "forms that DFT began to relax": 6}, "other_forms": [{"form": "[Zn(H₂O)₅]²⁺", "spin": "singlet", "shape": "trigonal bipyramidal", "donors": {"H₂O": 5}, "free_energy_above_it_with_no_outer_waters_kJ_per_mol": {"ωB97M-V": 15.4, "PBE0-D3(BJ)": 12.4, "r²SCAN-D4": 18.5, "LC-ωPBE-D3(BJ)": 10.0}}], "its_clusters_with_outer_waters": [{"hydrogen_bonds_given_to_the_outer_waters": 12, "hydrogen_bonds_taken_from_them": 5, "ωB97M-V_charge_on_them_e": 0.56, "B3LYP-D4_bonds_to_the_centre_Å": {"H₂O": [2.102, 2.126, 2.15, 2.161, 2.169, 2.171]}, "ωB97M-V_chemical_potential_less_that_with_no_outer_waters_kJ_per_mol": -14.2}, {"hydrogen_bonds_given_to_the_outer_waters": 12, "hydrogen_bonds_taken_from_them": 5, "ωB97M-V_charge_on_them_e": 0.54, "B3LYP-D4_bonds_to_the_centre_Å": {"H₂O": [2.125, 2.137, 2.139, 2.141, 2.162, 2.184]}, "ωB97M-V_chemical_potential_less_that_with_no_outer_waters_kJ_per_mol": -15.3}, {"hydrogen_bonds_given_to_the_outer_waters": 11, "hydrogen_bonds_taken_from_them": 4, "ωB97M-V_charge_on_them_e": 0.56, "B3LYP-D4_bonds_to_the_centre_Å": {"H₂O": [2.119, 2.123, 2.126, 2.138, 2.162, 2.198]}, "ωB97M-V_chemical_potential_less_that_with_no_outer_waters_kJ_per_mol": -17.9}]}, {"species": "S₂O₃²⁻", "spin": "singlet", "ωB97M-V_most_negative_donor's_charge_e": -1.11, "ωB97M-V_levels_eV": {"highest filled": -7.742, "lowest empty": 0.965}, "ωB97M-V_dipole_D": 1.03, "ωB97M-V_SMD_solvation_energy_kJ_per_mol": -891.0, "CCSD_T1_diagnostic": 0.0173, "B3LYP-D4_zero_point_energy_kJ_per_mol": 34.1, "symmetry_number": 3, "searched": {"relaxations by the learned potential": 176, "constitutions ranked by DFT": 1, "forms that DFT began to relax": 2}, "its_clusters_with_outer_waters": [{"hydrogen_bonds_given_to_the_outer_waters": 0, "hydrogen_bonds_taken_from_them": 8, "ωB97M-V_charge_on_them_e": -0.5, "ωB97M-V_chemical_potential_less_that_with_no_outer_waters_kJ_per_mol": -19.9}, {"hydrogen_bonds_given_to_the_outer_waters": 0, "hydrogen_bonds_taken_from_them": 8, "ωB97M-V_charge_on_them_e": -0.51, "ωB97M-V_chemical_potential_less_that_with_no_outer_waters_kJ_per_mol": -18.9}, {"hydrogen_bonds_given_to_the_outer_waters": 0, "hydrogen_bonds_taken_from_them": 8, "ωB97M-V_charge_on_them_e": -0.51, "ωB97M-V_chemical_potential_less_that_with_no_outer_waters_kJ_per_mol": -23.4}]}, {"species": "[Zn(S₂O₃)(H₂O)₅]", "spin": "singlet", "coordination_number": 6, "shape": "octahedral", "opposite_each_other": ["H₂O and H₂O", "H₂O and H₂O", "H₂O and S of S₂O₃"], "bonds_to_the_centre": [{"donor": "S of S₂O₃", "B3LYP-D4_lengths_Å": [2.415], "ωB97M-V_bond_orders": [0.26]}, {"donor": "H₂O", "B3LYP-D4_lengths_Å": [2.146, 2.169, 2.177, 2.186, 2.188], "ωB97M-V_bond_orders": [0.1, 0.1, 0.09, 0.09, 0.09]}], "ωB97M-V_charges_e": {"Zn": 1.51, "S₂O₃": -1.65, "H₂O, on average": 0.03}, "most_positive_proton": {"on": "O", "ωB97M-V_charge_e": 0.431, "B3LYP-D4_bond_length_Å": 0.971}, "ωB97M-V_levels_eV": {"highest filled": -8.768, "lowest empty": 0.396}, "ωB97M-V_dipole_D": 29.4, "ωB97M-V_SMD_solvation_energy_kJ_per_mol": -319.6, "CCSD_T1_diagnostic": 0.0135, "B3LYP-D4_zero_point_energy_kJ_per_mol": 361.2, "symmetry_number": 4, "searched": {"relaxations by the learned potential": 220, "constitutions ranked by DFT": 32, "forms that DFT began to relax": 9}, "other_forms": [{"form": "[Zn(S₂O₃)(H₂O)₄]", "spin": "singlet", "shape": "trigonal bipyramidal", "donors": {"S of S₂O₃": 1, "H₂O": 4}, "free_energy_above_it_with_no_outer_waters_kJ_per_mol": {"ωB97M-V": 0.8, "PBE0-D3(BJ)": -2.7, "r²SCAN-D4": 2.0, "LC-ωPBE-D3(BJ)": -4.8}}, {"form": "[Zn(S₂O₃)(H₂O)₃]", "spin": "singlet", "shape": "tetrahedral", "donors": {"S of S₂O₃": 1, "H₂O": 3}, "free_energy_above_it_with_no_outer_waters_kJ_per_mol": {"ωB97M-V": 4.9, "PBE0-D3(BJ)": -1.7, "r²SCAN-D4": 8.1, "LC-ωPBE-D3(BJ)": -5.8}}], "B3LYP-D4_harmonic_wavenumbers_cm⁻¹": "51i 41 69 80 85 89 109 116 121 128 134 142 147 171 201 214 221 245 278 284 315 320 340 364 386 389 400 410 413 509 516 518 527 532 561 572 622 852 882 973 1067 1141 1570 1574 1579 1593 1596 3302 3316 3747 3749 3754 3798 3799 3824 3826 3831", "B3LYP-D4_atoms_Å": "Zn 0.000 0.000 0.000; S -2.174 -1.017 0.272; S -2.913 -0.844 -1.655; O -2.001 -1.588 -2.560; O -2.927 0.596 -2.017; O -4.262 -1.416 -1.655; O -0.625 1.703 -1.189; O -0.180 1.134 1.861; O 1.968 0.939 -0.182; O 1.085 -1.488 1.162; O 0.523 -1.066 -1.787; H -0.337 -1.316 -2.215; H -1.076 1.474 2.023; H -1.512 1.443 -1.552; H 1.930 1.886 -0.392; H 1.889 -1.804 0.719; H 0.989 -0.509 -2.430; H 0.399 1.912 1.897; H 2.523 0.875 0.612; H 1.384 -1.158 2.025; H -0.787 2.483 -0.635", "its_clusters_with_outer_waters": [{"hydrogen_bonds_given_to_the_outer_waters": 8, "hydrogen_bonds_taken_from_them": 6, "ωB97M-V_charge_on_them_e": 0.17, "B3LYP-D4_bonds_to_the_centre_Å": {"S of S₂O₃": [2.455], "H₂O": [2.134, 2.172, 2.189, 2.191, 2.192]}, "ωB97M-V_chemical_potential_less_that_with_no_outer_waters_kJ_per_mol": -6.6}], "the_first_cluster's_B3LYP-D4_atoms_Å": "Zn 0.000 0.000 0.000; S -1.840 -1.622 0.107; S -2.785 -1.308 -1.678; O -1.790 -1.428 -2.775; O -3.325 0.093 -1.669; O -3.867 -2.282 -1.810; O -1.038 1.502 -1.207; O -0.462 1.145 1.787; O 1.638 1.434 -0.245; O 1.222 -1.272 1.201; O 0.745 -0.878 -1.865; H -0.068 -1.159 -2.343; H -1.383 1.018 2.151; H -1.962 1.214 -1.382; H 1.901 1.469 -1.197; H 1.955 -1.651 0.659; H 1.170 -0.160 -2.405; H -0.395 2.095 1.536; H 2.461 1.281 0.287; H 1.620 -0.792 1.958; H -1.082 2.356 -0.744; O 1.781 0.535 3.234; H 1.677 0.353 4.180; H 0.905 0.848 2.903; O -4.313 1.357 -3.936; H -4.058 0.927 -3.088; H -4.375 2.302 -3.728; O 0.069 3.534 0.534; H 0.827 2.988 0.220; H 0.450 4.337 0.920; O 1.939 1.273 -2.933; H 2.729 1.236 -3.524; H 1.249 1.751 -3.456; O 0.052 2.413 -4.546; H -0.667 1.728 -4.644; H -0.390 3.230 -4.271; O 2.014 2.353 -6.483; H 1.269 2.454 -5.842; H 2.182 3.246 -6.820; O -4.572 1.093 0.585; H -4.772 2.016 0.368; H -4.138 0.730 -0.222; O -2.939 0.887 2.760; H -3.078 -0.004 3.116; H -3.541 0.943 1.973; O 3.762 1.041 1.403; H 4.263 1.855 1.567; H 3.188 0.925 2.194; O -1.810 0.503 -4.840; H -2.697 0.891 -4.662; H -1.723 -0.182 -4.142; O 2.829 -2.309 -0.747; H 2.141 -1.891 -1.315; H 3.643 -1.818 -0.939; O 3.929 1.275 -4.833; H 3.329 1.713 -5.487; H 4.637 1.916 -4.670"}], "run_times": ["a search by a learned potential (OrbMol-v2, with a cheap continuum), with single points by B3LYP-D4 in C-PCM water in PySCF, 3 runs (3 to 22 atoms): 18 to 226 s each on 8 vCPUs (AMD EPYC, Intel Xeon).", "relaxation of the likeliest forms by B3LYP-D4 in C-PCM water, in PySCF, 2 runs (19 to 21 atoms): 412 to 862 s each on 8 vCPUs (AMD EPYC, Intel Xeon).", "a search by a learned potential (OrbMol-v2, with a cheap continuum), with single points and forces by B3LYP-D4 in C-PCM water in PySCF (19 atoms): 164 s on 8 vCPUs (AMD EPYC).", "relaxation of the likeliest forms by B3LYP-D4 in C-PCM water, in PySCF, 2 runs (3 to 5 atoms): 17 to 62 s each on 4 vCPUs (AMD EPYC, Intel Xeon).", "vibrations by B3LYP-D4 in C-PCM water, in PySCF, 2 runs (3 to 5 atoms): 5 to 86 s each on 4 vCPUs (AMD EPYC, Intel Xeon).", "def2-TZVPD single points in PySCF, in four functionals in SMD water, and in ωB97M-V also in C-PCM and a vacuum, 9 runs (3 to 21 atoms): 11 to 1,137 s each on 4 vCPUs (AMD EPYC, Intel Xeon).", "vibrations by B3LYP-D4 in C-PCM water, in PySCF, 5 runs (15 to 21 atoms): 155 to 768 s each on 16 vCPUs (AMD EPYC).", "a search of outer waters by a learned potential (OrbMol-v2, with a cheap continuum), 7 runs (41 to 57 atoms): 370 to 1,227 s each on 32 vCPUs (AMD EPYC, Intel Xeon).", "relaxation with outer waters by B3LYP-D4 in C-PCM water, in PySCF, 7 runs (41 to 57 atoms): 394 to 975 s each on 16 vCPUs (AMD EPYC).", "vibrations with outer waters by B3LYP-D4 in C-PCM water, in PySCF, 12 runs (41 to 57 atoms): 1,477 to 2,474 s each on 32 vCPUs (AMD EPYC, Intel Xeon).", "def2-TZVPD single points in PySCF, in three functionals in SMD water, 6 runs (41 to 55 atoms): 516 to 1,275 s each on 16 vCPUs (AMD EPYC, Intel Xeon).", "a search by a learned potential (OrbMol-v2, with a cheap continuum), with single points and forces by B3LYP-D4 in C-PCM water in PySCF (21 atoms): 440 s on 16 vCPUs (Intel Xeon).", "def2-TZVPD single points in PySCF, in three functionals in SMD water (57 atoms): 740 s on 32 vCPUs (AMD EPYC)."]}